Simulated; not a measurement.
{"material": "amorphous SiO₂/largely crystalline HfO₂ with an oxide layer of 50% In and 50% Zr", "family": "dipole layers between amorphous silica and largely crystalline hafnia", "design": {"dopant": "Zr", "codopant": "In", "share": 50}, "added_cations_1e14_per_cm2": {"In": 3.63, "Zr": 3.63}, "method": "Learned potentials made this structure. NEP89 quenched the two films, and PET-MAD relaxed them, and then, with every mass set to 25 u, melted the middle of the stack at 5000 K, held it at 3200 K for 4.5 ps, cooled it to 1400 K in 9 ps and then to 100 K, and relaxed it. r²SCAN at 500 eV (PAW, Γ point, dipole correction) then relaxed it for up to 12 steps, towards 0.12 eV/Å. Atoms tagged 0 stayed where the potentials put them, and those tagged 2 moved as one body. The undoped stacks' and crystalline oxides' values were calculated beforehand in the DFT code, with the same PAW files. A threshold shift is the vacuum step of a blank, which is the same stack with a layer of HfO₂, less this stack's.", "check_against_measurements": "This method missed its check: for six elements, differences between mean shifts were 0.32 V off, where 0.25 was allowed and predicting no change gives 0.44. That supports a large change's direction, and not its size. The other quantities are unchecked. No measured shift was compared for In. No measured shift was compared for Zr.", "limits": "There is no silicon channel, gate metal or fixed charge, and the layer was put at the interface by hand. The potentials have no explicit long-range electrostatics. PET-MAD's energies favour large dipoles more than r²SCAN's do, so it probably exaggerates differences between layers. The slab's free faces can set its gap. The melt's height is fixed by an assumed volume for each oxide, which the added thickness mostly repeats.", "note": "This is one small glass. Its step scatters from glass to glass by 0.6 to 1.2 V, depending on the layer, so only the mean of many is a prediction. A state's shares are as the DFT code divides it among the atoms, and another division would give other shares.", "zero_of_the_shifts": "The blank only adds HfO₂ to HfO₂, which should shift nothing, yet its vacuum step lies 0.26 ± 0.05 V from that of the stack with no layer, for an unknown cause. So the zero of these shifts is unsure by about that much, and those from the blank were mostly more negative than the measured ones. This layer's mean shift is negative from the blank and positive from the stack with no layer, so the calculation doesn't show which way it moves a threshold.", "threshold_shift_of_all_cells_V": {"mean": -0.121, "standard_error": 0.066, "cells": 128, "mean_from_the_stack_with_no_layer": 0.144}, "r2SCAN": {"vacuum_step_hafnia_less_silica_eV": -1.339, "slab_gap_eV": 3.475, "highest_filled_state_shares": {"Si": 0.0, "O": 0.95, "Hf": 0.05, "Zr": 0.0, "In": 0.0}, "lowest_empty_state_shares": {"Si": 0.03, "O": 0.53, "Hf": 0.04, "Zr": 0.05, "In": 0.36}, "threshold_shift_V": -0.355, "largest_force_left_eV_per_angstrom": 0.12, "dopants": {"In": {"effective_coordination_number": 4.64, "oxygen_bond_angstrom": 2.113, "share_of_its_oxygens_on_Si": 0.41, "share_of_its_oxygens_on_Hf": 0.47}, "Zr": {"effective_coordination_number": 4.85, "oxygen_bond_angstrom": 2.044, "share_of_its_oxygens_on_Si": 0.53, "share_of_its_oxygens_on_Hf": 0.35}}, "Si_O_Si_bridges": 40, "oxygens_on_one_Si": 16, "O_O_bonds": 0}, "structure_from_the_learned_potentials": {"cell_angstrom": [10.5, 10.5, 29.0], "elements": "Si O O O O O Si O O O O O Si Si O Si O O O Si O O O Si O Si Si Si O O Si Si O Si Si Si O O O Si Si O Si O O Si O O O O O Si O Si O O O O Si O Si O Si O O O O O O O O O O O O O O O Hf Hf O O O O O Hf Hf Hf Hf O O O O O O O Hf O Hf Hf O Hf O Hf Hf O O O O O Hf O O O O O O Hf O O O Hf O O Hf Hf O Hf O O Hf O Hf Hf O Hf O O O O O O Hf Hf O Zr Zr O Zr O O In O O O O Zr O O O O In In O In O", "tags": "1101111100111111100001001000011101100010000010000010101010100010111001111112221212212121112122112122222122211121121221121211111222122122111222111111111111111111111111", "positions_angstrom": [[7.811, 3.555, 12.742], [0.899, 8.551, 12.469], [5.498, 1.942, 7.673], [5.322, 6.187, 15.371], [8.55, 6.982, 11.426], [3.751, 7.669, 9.937], [2.549, 6.735, 9.352], [8.996, 3.674, 18.309], [8.62, 5.064, 6.574], [3.021, 6.167, 7.88], [5.397, 8.83, 11.701], [9.133, 2.659, 12.453], [5.279, 7.868, 10.42], [6.265, 1.093, 12.448], [4.714, 3.631, 15.359], [0.956, 2.975, 16.418], [3.422, 5.258, 13.649], [2.45, 4.68, 5.671], [6.457, 4.384, 7.902], [3.416, 8.642, 6.135], [3.221, 0.674, 7.313], [8.158, 5.801, 9.174], [1.993, 8.897, 6.93], [6.089, 3.212, 6.851], [7.978, 5.44, 16.414], [8.752, 9.887, 7.196], [2.376, 6.126, 6.365], [6.188, 8.374, 7.685], [5.011, 3.895, 5.848], [3.617, 1.581, 9.735], [3.281, 1.458, 11.314], [5.545, 8.837, 13.308], [9.232, 0.253, 5.896], [7.57, 5.939, 10.682], [1.069, 10.168, 12.58], [0.744, 7.982, 7.457], [3.233, 3.182, 7.666], [9.786, 8.64, 7.368], [1.165, 7.562, 9.002], [7.53, 5.58, 7.69], [8.826, 3.444, 6.475], [0.48, 1.343, 7.514], [0.002, 1.269, 5.954], [3.533, 9.895, 5.104], [2.648, 2.841, 11.873], [3.462, 3.5, 6.067], [7.404, 2.807, 6.003], [4.726, 8.61, 7.068], [8.807, 0.345, 8.515], [3.287, 2.171, 5.16], [3.705, 3.677, 18.349], [3.953, 1.818, 8.215], [10.053, 0.153, 12.126], [2.821, 0.724, 5.707], [4.775, 1.142, 11.876], [9.991, 2.781, 5.547], [6.146, 10.433, 13.659], [9.069, 2.975, 8.017], [4.092, 5.078, 15.137], [6.768, 6.92, 7.267], [9.789, 1.638, 8.574], [0.836, 6.633, 6.527], [9.165, 1.33, 11.512], [7.237, 9.408, 7.022], [4.111, 8.509, 13.946], [9.956, 1.826, 10.165], [7.547, 4.512, 11.474], [3.229, 7.18, 5.453], [1.272, 0.677, 5.193], [6.017, 6.443, 10.682], [7.963, 4.343, 14.135], [6.126, 8.62, 9.265], [10.299, 1.858, 16.335], [1.102, 1.99, 19.892], [9.06, 1.936, 20.227], [10.143, 5.427, 23.847], [2.086, 5.433, 23.886], [7.654, 3.685, 22.078], [2.631, 1.893, 18.543], [0.938, 0.178, 23.466], [3.784, 5.554, 20.094], [10.181, 3.677, 21.889], [2.087, 8.927, 23.886], [3.788, 0.204, 18.32], [4.888, 5.439, 23.828], [10.404, 0.207, 19.786], [3.519, 8.932, 22.351], [10.399, 3.67, 19.761], [2.57, 5.496, 18.387], [6.344, 8.902, 19.955], [4.889, 1.938, 23.829], [5.527, 8.802, 16.135], [10.18, 7.179, 21.89], [4.929, 7.184, 21.869], [1.156, 3.762, 17.889], [2.327, 2.048, 16.451], [8.771, 5.435, 22.374], [9.223, 7.077, 14.592], [8.771, 1.935, 22.373], [0.939, 7.18, 23.468], [7.656, 7.187, 22.078], [6.179, 0.187, 23.461], [4.888, 8.936, 23.825], [2.472, 8.952, 18.588], [0.94, 3.679, 23.468], [2.4, 0.179, 22.068], [4.928, 3.682, 21.873], [3.899, 7.337, 18.096], [1.387, 7.189, 18.259], [9.014, 0.196, 18.351], [6.181, 3.686, 23.461], [6.496, 3.792, 18.063], [9.073, 5.404, 20.249], [7.328, 5.437, 23.891], [3.858, 1.928, 20.233], [2.403, 3.682, 22.071], [10.144, 8.935, 23.845], [7.867, 8.91, 18.547], [6.342, 1.964, 19.858], [2.09, 1.928, 23.886], [9.064, 8.936, 20.238], [6.181, 7.187, 23.458], [6.321, 5.462, 19.979], [6.632, 7.151, 18.034], [5.206, 7.21, 19.695], [7.825, 5.449, 18.576], [3.811, 8.903, 20.2], [3.52, 1.932, 22.354], [7.331, 1.938, 23.896], [7.652, 0.188, 22.079], [5.182, 3.707, 19.724], [7.328, 8.938, 23.892], [3.519, 5.434, 22.353], [5.211, 0.172, 19.748], [2.4, 7.182, 22.066], [8.77, 8.938, 22.372], [1.261, 0.144, 18.183], [2.376, 9.028, 16.43], [1.054, 8.953, 20.047], [4.927, 0.185, 21.872], [10.148, 1.929, 23.842], [10.179, 0.175, 21.887], [10.497, 7.149, 19.791], [7.809, 1.92, 18.439], [2.297, 5.632, 10.516], [7.183, 7.329, 15.692], [2.162, 4.718, 12.26], [2.23, 0.248, 11.572], [9.97, 7.232, 12.743], [1.355, 0.169, 14.047], [9.103, 7.157, 18.358], [6.66, 3.776, 15.859], [7.57, 0.834, 11.467], [0.376, 5.484, 12.831], [6.778, 7.946, 13.815], [7.349, 1.883, 16.309], [3.84, 7.831, 15.84], [8.067, 8.986, 16.416], [1.102, 5.329, 19.879], [0.842, 4.093, 15.26], [3.02, 5.739, 16.215], [6.665, 0.022, 15.96], [1.153, 0.232, 16.018], [6.543, 0.124, 18.136], [9.661, 5.121, 15.093], [6.568, 2.55, 13.09]]}, "structure_after_r2SCAN": {"cell_angstrom": [10.5, 10.5, 29.0], "elements": "Si O O O O O Si O O O O O Si Si O Si O O O Si O O O Si O Si Si Si O O Si Si O Si Si Si O O O Si Si O Si O O Si O O O O O Si O Si O O O O Si O Si O Si O O O O O O O O O O O O O O O Hf Hf O O O O O Hf Hf Hf Hf O O O O O O O Hf O Hf Hf O Hf O Hf Hf O O O O O Hf O O O O O O Hf O O O Hf O O Hf Hf O Hf O O Hf O Hf Hf O Hf O O O O O O Hf Hf O Zr Zr O Zr O O In O O O O Zr O O O O In In O In O", "tags": "1101111100111111100001001000011101100010000010000010101010100010111001111112221212212121112122112122222122211121121221121211111222122122111222111111111111111111111111", "positions_angstrom": [[8.098, 3.674, 12.731], [1.162, 8.655, 12.393], [5.498, 1.942, 7.673], [5.845, 6.408, 15.305], [8.724, 7.084, 11.337], [3.849, 7.687, 9.943], [2.618, 6.773, 9.358], [9.643, 4.0, 18.259], [8.62, 5.064, 6.574], [3.021, 6.167, 7.88], [5.577, 8.922, 11.681], [9.395, 2.749, 12.424], [5.378, 7.913, 10.444], [6.492, 1.262, 12.425], [5.177, 3.886, 15.293], [1.549, 3.301, 16.379], [3.831, 5.488, 13.601], [2.45, 4.68, 5.671], [6.457, 4.384, 7.902], [3.416, 8.642, 6.135], [3.221, 0.674, 7.313], [8.204, 5.826, 9.142], [1.993, 8.897, 6.93], [6.089, 3.212, 6.851], [8.526, 5.712, 16.344], [8.752, 9.887, 7.196], [2.376, 6.126, 6.365], [6.188, 8.374, 7.685], [5.011, 3.895, 5.848], [3.676, 1.631, 9.75], [3.482, 1.592, 11.352], [5.89, 8.996, 13.269], [9.232, 0.253, 5.896], [7.708, 6.025, 10.671], [1.28, 10.263, 12.623], [0.744, 7.982, 7.457], [3.233, 3.182, 7.666], [9.786, 8.64, 7.368], [1.216, 7.583, 9.008], [7.53, 5.58, 7.69], [8.826, 3.444, 6.475], [0.48, 1.343, 7.514], [0.002, 1.269, 5.954], [3.533, 9.895, 5.104], [2.893, 2.989, 11.932], [3.462, 3.5, 6.067], [7.404, 2.807, 6.003], [4.726, 8.61, 7.068], [8.807, 0.345, 8.515], [3.287, 2.171, 5.16], [4.364, 4.0, 18.297], [3.953, 1.818, 8.215], [10.261, 0.235, 12.159], [2.821, 0.724, 5.707], [5.011, 1.329, 11.834], [9.991, 2.781, 5.547], [6.403, 10.604, 13.608], [9.069, 2.975, 8.017], [4.58, 5.343, 15.062], [6.768, 6.92, 7.267], [9.789, 1.638, 8.574], [0.836, 6.633, 6.527], [9.372, 1.399, 11.519], [7.237, 9.408, 7.022], [4.486, 8.654, 13.966], [10.102, 1.828, 10.131], [7.766, 4.61, 11.47], [3.229, 7.18, 5.453], [1.272, 0.677, 5.193], [6.144, 6.505, 10.736], [8.359, 4.489, 14.091], [6.183, 8.642, 9.253], [10.861, 2.212, 16.408], [1.811, 2.342, 19.829], [9.775, 2.252, 20.15], [10.892, 5.758, 23.792], [2.834, 5.764, 23.831], [8.402, 4.016, 22.023], [3.317, 2.216, 18.481], [1.686, 0.508, 23.412], [4.504, 5.86, 20.051], [10.929, 4.008, 21.835], [2.836, 9.258, 23.832], [4.474, 0.536, 18.274], [5.636, 5.77, 23.773], [11.08, 0.532, 19.742], [4.267, 9.263, 22.297], [11.08, 4.003, 19.699], [3.23, 5.811, 18.371], [7.062, 9.21, 19.898], [5.638, 2.269, 23.775], [6.07, 9.045, 16.066], [10.928, 7.51, 21.835], [5.677, 7.515, 21.815], [1.795, 4.132, 17.809], [2.893, 2.334, 16.382], [9.52, 5.766, 22.319], [9.596, 7.267, 14.492], [9.519, 2.266, 22.319], [1.687, 7.511, 23.414], [8.405, 7.518, 22.024], [6.927, 0.518, 23.407], [5.636, 9.267, 23.771], [3.157, 9.281, 18.585], [1.688, 4.01, 23.414], [3.148, 0.51, 22.014], [5.676, 4.013, 21.819], [4.55, 7.627, 18.071], [2.061, 7.525, 18.241], [9.694, 0.489, 18.274], [6.929, 4.017, 23.406], [7.127, 4.119, 18.008], [9.784, 5.743, 20.178], [8.076, 5.768, 23.836], [4.576, 2.258, 20.168], [3.151, 4.013, 22.017], [10.892, 9.266, 23.791], [8.546, 9.213, 18.463], [7.066, 2.277, 19.769], [2.838, 2.259, 23.831], [9.775, 9.256, 20.162], [6.929, 7.518, 23.404], [7.037, 5.778, 19.932], [7.28, 7.46, 17.966], [5.912, 7.521, 19.641], [8.501, 5.773, 18.507], [4.54, 9.234, 20.147], [4.268, 2.262, 22.3], [8.079, 2.269, 23.841], [8.401, 0.519, 22.025], [5.867, 4.025, 19.67], [8.076, 9.269, 23.837], [4.267, 5.765, 22.299], [5.918, 0.494, 19.693], [3.148, 7.513, 22.012], [9.519, 9.268, 22.318], [1.935, 0.472, 18.176], [2.983, 9.374, 16.446], [1.76, 9.289, 20.034], [5.675, 0.516, 21.818], [10.896, 2.26, 23.788], [10.927, 0.506, 21.832], [11.172, 7.481, 19.734], [8.509, 2.222, 18.33], [2.409, 5.686, 10.553], [7.701, 7.6, 15.612], [2.438, 4.864, 12.357], [2.457, 0.392, 11.684], [10.186, 7.379, 12.612], [1.498, 0.193, 14.122], [9.777, 7.475, 18.28], [7.11, 4.062, 15.862], [7.78, 0.949, 11.445], [0.599, 5.614, 12.837], [7.192, 8.169, 13.716], [7.876, 2.163, 16.242], [4.348, 8.077, 15.869], [8.623, 9.269, 16.309], [1.803, 5.649, 19.849], [1.379, 4.345, 15.148], [3.549, 6.018, 16.18], [7.172, 0.287, 15.917], [1.642, 0.518, 16.066], [7.207, 0.407, 18.071], [10.11, 5.272, 14.948], [6.845, 2.694, 13.091]]}, "run_times": ["melt and quench of 2 cells with the learned potential PET-MAD, 64 runs (166 atoms): 2,356 to 4,833 s each on 4 vCPUs (AMD EPYC, Intel Xeon).", "r²SCAN relaxation, 128 runs (166 atoms): 92 to 1,070 s each on 16 vCPUs (AMD EPYC, Intel Xeon).", "HSE06 single point, 4 runs (166 atoms): 469 to 972 s each on 16 vCPUs (AMD EPYC, Intel Xeon)."]}